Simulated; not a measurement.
{"formula": "Sr2FeMoO6", "space_group": "P2_1/c", "property": "Bader charges", "method": {"name": "r²SCAN+U (U = 2.5 eV on Fe and 2.7 eV on Mo), with Bader's analysis of the density", "program": "our DFT code", "known_error": "In our tests on over 100 crystals, our DFT code's and VASP's mean charges of an element differed by 0.01 e in the median, and by about 0.3 e at most, in perchlorates, where our DFT code's match a calculation with all the electrons."}, "notes": ["A Bader charge is not an oxidation state: in a salt it's usually smaller, and in an alloy it also counts how the atoms share the space.", "Our own script averages the atoms' charges, and gives any maximum of the density on a bond between two like atoms of a non-metal or metalloid to those atoms.", "The remaining notes are on the crystal's structure and ground state.", "The gap in r²SCAN+U may be too narrow, but a U on Mo or W can also open a gap in a crystal that is really a metal.", "r²SCAN+U can choose the wrong magnetic order, or give one to a crystal that really has none."], "structure": {"cell": {"a": 5.588, "b": 5.571, "c": 9.708, "beta": 125.25}, "sites": [["Sr", "4e", 0.25, 0.0108, 0.7507], ["Fe", "2a", 0, 0, 0], ["Mo", "2d", 0.5, 0, 0.5], ["O", "4e", 0.2212, 0.2226, 0.4786], ["O", "4e", 0.2448, 0.7311, 0.4763], ["O", "4e", 0.2951, 0.0046, 0.2512]], "relaxed_in": "r²SCAN+U (U = 2.5 eV on Fe and 2.7 eV on Mo)", "starting_structure": "a calculated one from the Alexandria database"}, "values": {"mean_charges_e": {"Sr": 1.63, "Fe": 1.91, "Mo": 2.65, "O": -1.3}, "mean_basin_volumes_Å3": {"Sr": 15.7, "Fe": 7.5, "Mo": 9.0, "O": 12.6}}, "ground_state": {"method": "r²SCAN+U", "program": "our DFT code", "energy_above_hull_meV_per_atom": 0, "magnetic_order": "ferrimagnetic"}, "run_times": {"this_property": ["Our DFT code, r²SCAN+U single point with Bader charges (20 atoms, 150 k-points, spin-polarised): 37 s on 16 vCPUs (AMD EPYC)."]}}